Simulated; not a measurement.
{"formula": "Cs3LaPu2S6", "space_group": "C2/m", "property": "electric field gradients and quadrupole couplings", "method": {"name": "r²SCAN+rVV10", "program": "dft", "known_error": "In our tests on 74 crystals, none a known magnet or with a U, 83 quadrupole couplings lay typically 10% from the measured ones, but small ones can be far off, and in four salts with nearly degenerate d orbitals Fe's Mössbauer splittings were mostly 1.6 to 3 times too large."}, "notes": ["The gradients are for atoms at rest. Vzz is the tensor's principal value of largest size. A coupling is the size of eQVzz/h, for the isotope's tabulated quadrupole moment Q (Stone, IAEA, INDC(NDS)-0833, 2021). A site's number counts its element's sites in the structure's order.", "Spin–orbit coupling is left out, which can move the gradients at and beside Pu. In our tests it moved some heavy elements' by next to nothing, and Bi's in Bi₂Se₃ by over half.", "The gradients are those of the magnetic state, whose order, uneven filling of the orbitals or slight distortion can give a site a gradient or an asymmetry that the structure's symmetry forbids. Where it makes a site's atoms differ, the largest is given. An NQR line leaves out the hyperfine field of that order, which would split it.", "The remaining notes are on the crystal's structure and ground state.", "A partly filled 5f shell has several states in r²SCAN, and a calculation can end in one that is up to 0.1 eV per atom above the lowest, with another gap and another ranking of the magnetic orders.", "r²SCAN puts the filled 5f levels of plutonium too high and the empty ones too low, so the real gap may be much wider than r²SCAN's.", "r²SCAN+rVV10 can choose the wrong magnetic order, or give one to a crystal that really has none."], "caution": "Some of these results are doubtful; see the notes after them.", "structure": {"cell": {"a": 7.337, "b": 12.626, "c": 8.369, "beta": 107}, "sites": [["Cs", "2a", 0, 0, 0], ["Cs", "4g", 0, 0.3351, 0], ["La", "2d", 0, 0.5, 0.5], ["Pu", "4h", 0, 0.1668, 0.5], ["S", "4i", 0.2211, 0, 0.6849], ["S", "8j", 0.2324, 0.3294, 0.6862]], "relaxed_in": "r²SCAN+rVV10", "starting_structure": "a calculated one from the Alexandria database"}, "values": {"sites": {"Cs1": {"Vzz_1e21_V_per_m2": -15.1, "asymmetry": 0.02, "isotope": "133Cs", "quadrupole_coupling_size_MHz": 1.25, "highest_NQR_line_MHz": 0.268}, "Cs2": {"Vzz_1e21_V_per_m2": -15.2, "asymmetry": 0.01, "isotope": "133Cs", "quadrupole_coupling_size_MHz": 1.26, "highest_NQR_line_MHz": 0.27}, "La": {"Vzz_1e21_V_per_m2": 7.82, "asymmetry": 0.02, "Vzz_axis": "at 58° to its shortest bond (to S)", "isotope": "139La", "quadrupole_coupling_size_MHz": 39.0, "highest_NQR_line_MHz": 8.35}, "Pu": {"Vzz_1e21_V_per_m2": null}, "S1": {"Vzz_1e21_V_per_m2": -0.85, "asymmetry": 0.15, "isotope": "33S", "quadrupole_coupling_size_MHz": 1.43, "highest_NQR_line_MHz": 0.717}, "S2": {"Vzz_1e21_V_per_m2": 0.67, "asymmetry": 0.9, "isotope": "33S", "quadrupole_coupling_size_MHz": 1.12, "highest_NQR_line_MHz": 0.63}}}, "ground_state": {"method": "r²SCAN+rVV10", "program": "dft", "energy_above_hull_meV_per_atom": 3, "magnetic_order": "ferromagnetic", "kind_of_order_is_decided_in_this_method": false}, "notes_on_the_results": {"notes": ["In 10²¹ V/m², Vzz comes out as +15.4 (asymmetry 0.39) at Pu. That isn't given as a value, since the f shell may be partly filled, and this calculation can't be relied on for which of its orbitals are filled.", "Where the asymmetry is near 1, Vzz's sign and axis say little.", "The remaining notes are on the crystal's structure and ground state.", "The ground state's moments on plutonium are the spins alone, without the orbital moments that spin–orbit coupling brings. The real moments on plutonium, and their order, may be quite different, or they may vanish.", "The magnetic order is undecided, since the lowest states are too close to rank with confidence.", "The gap depends on the order: in r²SCAN+rVV10 and on the same k-points, another state, with opposed spins and no net moment, has a gap that is 0.18 eV wider."]}, "run_times": {"this_property": ["r²SCAN+rVV10 single point with electric field gradients (12 atoms, 120 k-points, spin-polarised): 70 s on 16 vCPUs (Intel Xeon)."]}}